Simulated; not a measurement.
{"formula": "CuGaAl2", "space_group": "P4/mmm", "property": "electric field gradients and quadrupole couplings", "method": {"name": "r²SCAN", "program": "dft", "known_error": "In our tests on 74 crystals, 83 quadrupole couplings of various elements lay typically 10% from the measured ones, and within 25% four times in five, though small ones can be far off."}, "notes": ["The gradients are for atoms at rest. Vzz is the tensor's principal value of largest size. A coupling is the size of eQVzz/h, for the isotope's tabulated quadrupole moment Q (Stone, IAEA, INDC(NDS)-0833, 2021)."], "caution": "Some of these results are doubtful; see the notes after them.", "structure": {"cell": {"a": 2.791, "c": 7.637}, "sites": [["Cu", "1a", 0, 0, 0], ["Ga", "1b", 0, 0, 0.5], ["Al", "2h", 0.5, 0.5, 0.2177]], "relaxed_in": "r²SCAN", "starting_structure": "a calculated one from the Alexandria database"}, "values": {"sites": {"Cu": {"Vzz_1e21_V_per_m2": 0.14, "asymmetry": 0.0, "Vzz_axis": "along c", "isotope": "63Cu", "quadrupole_coupling_size_MHz": 0.726, "highest_NQR_line_MHz": 0.363}, "Ga": {"Vzz_1e21_V_per_m2": null}, "Al": {"Vzz_1e21_V_per_m2": 0.55, "asymmetry": 0.0, "isotope": "27Al", "quadrupole_coupling_size_MHz": 1.97, "highest_NQR_line_MHz": 0.59}}}, "ground_state": {"method": "r²SCAN", "program": "dft", "energy_above_hull_meV_per_atom": 107, "magnetic_order": "none"}, "notes_on_the_results": {"notes": ["In 10²¹ V/m², Vzz comes out as +0.1 (asymmetry 0.00) at Ga. That isn't given as a value, since it changes much with the k-points.", "At Cu, a coarser mesh of k-points changes the gradient by 21%.", "By Löwdin's projections, Cu's d orbitals hold 9.70 electrons, and dxy + dx²−y² − (dxz + dyz)/2 − dz² is +0.02, with z along the axis of Vzz. These counts move charge from anions to cations, so they compare only between sites with like neighbours, and to about 0.03 electron. A positive imbalance makes Vzz more positive, but uneven p orbitals, which aren't counted, often outweigh it.", "At Al, a coarser mesh of k-points may change the gradient by up to a quarter, or by 0.04 × 10²¹ V/m² where it is small."]}, "run_times": {"this_property": ["r²SCAN single point with electric field gradients (4 atoms, 16,820 k-points): 17 s on 16 vCPUs (AMD EPYC).", "r²SCAN single point with electric field gradients (4 atoms, 6,776 k-points): 18 s on 4 vCPUs (AMD EPYC).", "r²SCAN single point (4 atoms, 3,468 k-points): 15 s on 4 vCPUs (AMD EPYC).", "Together these used 6.7 vCPU-minutes."]}}